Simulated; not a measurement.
{"formula": "Rb4Sr2TiAs4", "space_group": "Cc", "property": "electric field gradients and quadrupole couplings", "method": {"name": "r²SCAN+rVV10", "program": "dft", "known_error": "In our tests on 74 crystals, 83 quadrupole couplings of various elements lay typically 10% from the measured ones, and within 25% four times in five, though small ones can be far off."}, "notes": ["The gradients are for atoms at rest. Vzz is the tensor's principal value of largest size. A coupling is the size of eQVzz/h, for the isotope's tabulated quadrupole moment Q (Stone, IAEA, INDC(NDS)-0833, 2021). A site's number counts its element's sites in the structure's order.", "The remaining notes are on the crystal's structure and ground state.", "The gap in r²SCAN+rVV10 is typically 20 to 30% too narrow, by our tests."], "caution": "Some of these results are doubtful; see the notes after them.", "structure": {"cell": {"a": 10.585, "b": 18.076, "c": 7.766, "beta": 95.14}, "sites": [["Rb", "4a", 0, 0.068, 0], ["Rb", "4a", 0.0264, 0.2651, 0.8556], ["Rb", "4a", 0.1062, 0.4262, 0.5974], ["Rb", "4a", 0.3119, 0.3549, 0.0599], ["Sr", "4a", 0.1139, 0.2298, 0.3468], ["Sr", "4a", 0.314, 0.0248, 0.3667], ["Ti", "4a", 0.3146, 0.1631, 0.7524], ["As", "4a", 0.1274, 0.0971, 0.6079], ["As", "4a", 0.2957, 0.1528, 0.0725], ["As", "4a", 0.3223, 0.2914, 0.6475], ["As", "4a", 0.5083, 0.098, 0.6746]], "relaxed_in": "r²SCAN+rVV10", "starting_structure": "a guess, made by putting other elements into another crystal's structure, and relaxing or resizing it with learned potentials"}, "values": {"sites": {"Rb1": {"Vzz_1e21_V_per_m2": -5.71, "asymmetry": 0.7, "isotope": "87Rb", "quadrupole_coupling_size_MHz": 18.4, "highest_NQR_line_MHz": 9.93}, "Rb2": {"Vzz_1e21_V_per_m2": -7.07, "asymmetry": 0.69, "isotope": "87Rb", "quadrupole_coupling_size_MHz": 22.8, "highest_NQR_line_MHz": 12.3}, "Rb3": {"Vzz_1e21_V_per_m2": -6.64, "asymmetry": 0.8, "isotope": "87Rb", "quadrupole_coupling_size_MHz": 21.4, "highest_NQR_line_MHz": 11.8}, "Rb4": {"Vzz_1e21_V_per_m2": -5.69, "asymmetry": 0.88, "isotope": "87Rb", "quadrupole_coupling_size_MHz": 18.4, "highest_NQR_line_MHz": 10.3}, "Sr1": {"Vzz_1e21_V_per_m2": -5.53, "asymmetry": 0.89, "isotope": "87Sr", "quadrupole_coupling_size_MHz": 40.8, "highest_NQR_line_MHz": 6.34}, "Sr2": {"Vzz_1e21_V_per_m2": -4.61, "asymmetry": 0.27, "isotope": "87Sr", "quadrupole_coupling_size_MHz": 34.0, "highest_NQR_line_MHz": 5.63}, "Ti": {"Vzz_1e21_V_per_m2": -1.19, "asymmetry": 0.34, "isotope": "49Ti", "quadrupole_coupling_size_MHz": 7.1, "highest_NQR_line_MHz": 1.5}, "As1": {"Vzz_1e21_V_per_m2": -3.31, "asymmetry": 0.84, "Vzz_axis": "towards a neighbouring Ti", "isotope": "75As", "quadrupole_coupling_size_MHz": 24.9, "highest_NQR_line_MHz": 13.8}, "As2": {"Vzz_1e21_V_per_m2": -6.58, "asymmetry": 0.39, "Vzz_axis": "at 15° to its shortest bond (to Ti)", "isotope": "75As", "quadrupole_coupling_size_MHz": 49.5, "highest_NQR_line_MHz": 25.4}, "As3": {"Vzz_1e21_V_per_m2": -5.4, "asymmetry": 0.81, "Vzz_axis": "towards a neighbouring Ti", "isotope": "75As", "quadrupole_coupling_size_MHz": 40.6, "highest_NQR_line_MHz": 22.4}, "As4": {"Vzz_1e21_V_per_m2": -5.25, "asymmetry": 0.44, "Vzz_axis": "towards a neighbouring Ti", "isotope": "75As", "quadrupole_coupling_size_MHz": 39.5, "highest_NQR_line_MHz": 20.4}}}, "ground_state": {"method": "r²SCAN+rVV10", "program": "dft", "energy_above_hull_meV_per_atom": 0, "magnetic_order": "none"}, "notes_on_the_results": {"notes": ["By Löwdin's projections, As2's p orbital along the axis of Vzz holds 1.43 electrons, and the two across it 1.46 each on average; As3's p orbital along the axis of Vzz holds 1.44 electrons, and the two across it 1.49 each on average; As4's p orbital along the axis of Vzz holds 1.44 electrons, and the two across it 1.46 each on average. These counts move charge from anions to cations, so they compare only between sites with like neighbours, and to about 0.03 electron. In our tests an imbalance of under 0.2 electron followed the gradient poorly.", "Where the asymmetry is near 1, Vzz's sign and axis say little."]}, "run_times": {"this_property": ["r²SCAN+rVV10 single point with electric field gradients (22 atoms, 48 k-points): 61 s on 16 vCPUs (Intel Xeon).", "r²SCAN+rVV10 single point (22 atoms, 48 k-points): 60 s on 16 vCPUs (Intel Xeon).", "Together these used 32 vCPU-minutes."]}}